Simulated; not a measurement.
{"formula": "RbCdPuS3", "space_group": "P2_1/m", "property": "magnetic ground state among collinear orders", "method": {"name": "r²SCAN+rVV10", "program": "dft", "known_error": "On compounds of Ce, Yb and the actinides in our tests, it told rightly whether a magnet has a net moment or is an antiferromagnet in 29 of 41, and gave moments to 30 of 43 that have no magnetic order."}, "notes": ["The moments are spins alone, and a site's is that within a sphere whose radius is about 0.4 of its atom's shortest bond.", "A label such as S1 counts that element's sites, in the structure's order.", "The values with spin–orbit coupling rest on a further run, with no atom moved and the spins started along c. All the others leave it out. A small change in an actinide's spin doesn't show that the coupling matters little.", "A partly filled 5f shell has several states in r²SCAN, and a calculation can end in one that is up to 0.1 eV per atom above the lowest, with another gap and another ranking of the magnetic orders.", "The moments on plutonium are the spins alone, without the orbital moment, which opposes the spin and is usually as large or larger. The real moments on plutonium, and their order, may be quite different, or they may vanish. With five 5f electrons plutonium's real moment is about 1 μB at most, and with six it is zero, so a larger spin here doesn't mean a larger real moment.", "r²SCAN puts the filled 5f levels of plutonium too high and the empty ones too low, so the real gap may be much wider than r²SCAN's."], "caution": "Some of these results are doubtful; see the notes after them.", "values": {"magnetic_order": "ferromagnetic", "kind_of_order_is_decided_in_this_method": false, "net_moment_μB_per_formula_unit": 5.0, "magnetisation_T": 0.34, "site_moments_μB": {"Pu": 4.7, "S1": -0.04, "S2": -0.07}, "with_spin_orbit": {"sizes_of_spin_moments_μB": {"Pu": 4.52}, "net_spin_moment_μB_per_formula_unit": 4.85}, "without_it_on_the_same_k_points": {"sizes_of_spin_moments_μB": {"Pu": 4.7}, "net_spin_moment_μB_per_formula_unit": 5.0}, "list_of_orders": [{"order": "parallel spins", "energy_meV_per_magnetic_atom": 0}, {"order": "spins opposed in none of the Pu–Pu pairs at 4.02 Å, none at 7.32 Å and all at 8.03 Å", "energy_meV_per_magnetic_atom": 0.0}, {"order": "spins opposed in none of the Pu–Pu pairs at 4.02 Å, all at 7.32 Å and none at 8.03 Å", "energy_meV_per_magnetic_atom": 0.2}, {"order": "spins opposed in none of the Pu–Pu pairs at 4.02 Å, all at 7.32 Å and all at 8.03 Å", "energy_meV_per_magnetic_atom": 0.2}, {"order": "spins opposed in all of the Pu–Pu pairs at 4.02 Å, none at 7.32 Å and none at 8.03 Å", "energy_meV_per_magnetic_atom": 11.2}]}, "structure": {"cell": {"a": 8.76, "b": 4.228, "c": 9.751, "beta": 106.38}, "sites": [["Rb", "2e", 0.2126, 0.25, 0.2377], ["Cd", "2e", 0.0893, 0.25, 0.6116], ["Pu", "2e", 0.6715, 0.25, 0.1383], ["S", "2e", 0.1154, 0.25, 0.8707], ["S", "2e", 0.5324, 0.25, 0.8491], ["S", "2e", 0.7865, 0.25, 0.46]], "relaxed_in": "r²SCAN+rVV10", "starting_structure": "a calculated one from the Alexandria database"}, "ground_state": {"method": "r²SCAN+rVV10", "program": "dft", "energy_above_hull_meV_per_atom": 62}, "notes_on_the_results": {"notes": ["By their coarse meshes of k-points, the list's energies can be several meV off.", "The magnetic order is undecided, since the lowest states are too close to rank with confidence. One of them has opposed spins and no net moment, and the values are for another.", "This is the lowest state found from ten collinear starts. The list's distances and energies, per Pu, are from rougher runs with fewer k-points, on the structure relaxed from parallel spins. With the full k-points, and relaxed only where that promised a gain, the best other state lies 0.3 meV per Pu higher. In the rougher runs, an opposed order at +3.4 meV per Pu has a gap in r²SCAN+rVV10 that is 0.36 eV wider than parallel spins'. The list leaves out further states, from +3.4 up."]}}